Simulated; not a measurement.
{"film": "amorphous Sn–Zn oxide (Sn:Zn = 1:1)", "defect": "one added H", "series": "Added H atoms in amorphous Sn–Zn oxide (Sn:Zn = 1:1), from site to site", "method": "Plane-wave PAW DFT in our DFT code, at the one k-point (¼, ¼, ¼) and at the film's own fixed lattice. r²SCAN found the structures, with the middle of a smooth cutoff at 330 eV in the searches and then at 540 eV. HSE06, DD-PBE0 and HISS are single points at those structures, at 510 eV. DD-PBE0 has 1/ε∞ = 0.263 of exact exchange, by the film's calculated ε∞, and HISS is a double range-separated hybrid. An even number of electrons was relaxed without spin, and then tested for a lower magnetic state in r²SCAN, but in the hybrids only at saddles with a narrow gap. \"HSE06, relaxed\" is no single point, but has each structure converged again in HSE06. At each charge DFT relaxed starting structures about the site, and for a full shell that stayed there a learned potential proposed more. The lowest form at the site was taken, which needn't be the lowest in the cell. Where hops were searched, it then settled, step by step, into any lower minimum that it reaches with its electrons kept, either over less than 0.2 eV or, if that minimum is no hop away, by a way no higher than its lowest hop. Values are for the settled form unless they say otherwise. H was searched throughout one sphere, of radius 3.5 Å about an O, so its forms lie at different places. At +1 it's a hydroxyl. At −1 it was searched as H⁻ on metal, and separately as a hydroxyl beside two electrons that metals trap within 4.2 Å of the H, and a level takes the lower of those in each method unless it says otherwise. That second search mostly began by drawing two metals together as the O between them made way, or by making room for a lone pair on any Sn, Sb or Ge. It had no learned potential, hops or settling, so how fast its form arises is unknown, and charge 0 wasn't started from it. A hop moves an O or H by over 1.5 Å to another site, or changes what an H is bonded to. It keeps any trapped electrons at every minimum and saddle on its way, and in r²SCAN has a barrier back of at least 0.15 eV. Its barrier is r²SCAN's highest saddle over the start, with no zero-point energy or correction for images. Where it has several, those within 0.1 eV of that one were tested too, and some lower ones, as where its prefactor is large. Its rate adds the waiting time over any of them that lengthens the wait by a quarter or more in some method. An untested one may still be the slowest. A rate is along that one way, and counts no time in any minimum but the start. A hop's end may fall further. A single hop may be undone, so these aren't the activation energies of diffusion. Climbing-image nudged elastic bands (NEBs) ran towards the likeliest neighbouring minima. A saddle was sought at each hump, and any that converged was relaxed down both sides, until saddles, or NEBs with no hump, joined the two ends, or a few rounds had run. The lowest hops found are given, with each sort of end in turn. Rates are from harmonic transition-state theory with quantum modes and no thermal expansion, times Skodje and Truhlar's tunnelling factor for a parabolic barrier. A prefactor is one saddle's rate divided by exp(−barrier/kT), so it includes the zero-point energy, which the barrier leaves out. Every method's rate has r²SCAN's prefactor, in which any other mode within 15 cm⁻¹ of zero counts as 15. The modes are the whole cell's, at the lower cutoff. Structures and charges are r²SCAN's. A metal counts as bonded to O and to H within 2.6 and 2.35 Å for Sn and 2.5 and 2.25 Å for Zn. A bond to O is broken or made if it passes that by 0.15 Å on both sides. Coordinates are in Å from the O, the vacant site, the H or the middle of two H.", "film's_making": "The film is modelled by 6 cubic and periodic cells of 155 atoms, with no surface and no hydrogen of their own. They're fully oxidised (Sn at +4, Zn at +2), so no cation dopes them, and they have no carriers. A learned potential cooled each from a melt, at 30 K/ps from 1,900 to 700 K, at no pressure. Its cations began mixed at random, and cells so small can't show whether they would separate. r²SCAN relaxed the cells to zero pressure, though a cube keeps a shear stress, mostly of 1 to 2 GPa, and aged them: it put a vacancy (neutral, and +2) or a proton at each O, or a hydride beside each metal atom, relaxed, undid that and relaxed again, and kept forms that were over 0.04 eV lower with no O–O or metal–metal bond. A wider search can still find lower ones. A sputtered or ALD film isn't made so, and its structure may differ.", "known_errors": "A random sample of defects was repeated, across some tens of amorphous oxides of In or Sn with various other cations. At the same structures, 55 r²SCAN barriers differed in VASP by 0.04 eV (root mean square; 5% of their mean). Against the RPA at the same structures, 227 barriers differed by 14% of their mean in r²SCAN, 8% in HSE06, 7% in DD-PBE0 and 18% in HISS (root mean squares). On average r²SCAN's were 7% lower, and HISS's 7% higher. The following tests are of the same methods in amorphous In–Ga–Zn oxides, and not in this film. At 34 sites r²SCAN's search was repeated with twice the effort and another seed. Of their 50 lowest barriers, 37 stayed within 0.05 eV. The rest moved by a median of 24%, and three several-fold, mostly as the defect began in another form. At the full cutoff and with opposite finite differences, 12 hops' r²SCAN prefactors moved by 0.08 of a decade (root mean square; 20%), but the harmonic approximation itself wasn't tested. Converged again in cells eight times as large, in r²SCAN at the lower cutoff, 61 barriers moved by 0.10 eV (root mean square; 12% of their mean), and most where the defect rearranges the film widely. Nine more had saddles whose filled level lay over r²SCAN's conduction edge or within 0.3 eV of it, and at least four of those ionised. Even with their electrons kept at the defect, the nine fell by 25% on average (17% in HSE06 at those structures), and two by over 75%. ", "lab_check": "Nothing that this method gives for defects in this film has been checked against measurements. Against six measured amorphous oxides with Sn or Mg, HSE06's gaps were on average 31% too narrow, and HISS's and DD-PBE0's 12 and 15% off (root mean squares). What follows is of the same method in oxides of In, Ga and Zn alone. We found no measurement of single hops in a film, or of H⁻'s, so only H⁺'s long-range diffusion was tested. For H⁺ in crystalline In₂O₃, HSE06's diffusivity at 450 °C was 6 times the measured one, within our bar of 30 times, but its activation energy was 44% (0.21 eV) too high, which misses our bar of 25%. In amorphous InGaZnO₄, HSE06's diffusivity (a geometric mean of eight cells) was off from four measured ones by a factor of 12 (from the logarithms' root mean square), within the bar of 30, being about 12 times too low at 100 °C and 19 times too high at 400. Its activation energy was 54% (0.44 eV) over the slope through those four, which misses the bar of 25%, and the other methods' were 46 to 68% over. The search was widened after the first comparison, in which HSE06 had a factor of 14 and 61%. The four are from one study, by way of a later paper's figure, of films rich in H whose ratio we took to be 1:1:1, and don't lie on one line: deuterium's slope up to 200 °C is 0.89 eV, and H's from 300 °C is 1.29. In crystalline ZnO, where we set no bar as measured slopes disagree, HSE06's diffusivity at 300 °C was about 85 times two measured ones, which traps may lower. Models of films' anneals and transistors' drift that were built on like calculations have missed their tests against measurements.", "cell": {"atoms": "Sn31 Zn31 O93", "side_Å": 12.42, "film's_density_g/cm³": 6.2}, "site": "cell 4, site 94, an O that was chosen at random, apart from its cell's others", "charges": [{"charge": "+1", "start": {"hydrogen_is": "a hydroxyl", "hydrogen": [{"nearest_O_Å": 1.002, "next_O_Å": 1.62, "between_those_O_Å": 2.59, "nearest_O's_metals": "Zn at 2.01 Å (5 O), Zn at 2.15 Å (5 O), Sn at 2.18 Å (6 O)", "Bader_charge_e": 0.63}]}, "search": "17 relaxations at neighbouring places, 38 NEBs and 54 saddles, after pooling with another search in this cell", "hops": [{"hop": "the proton moves to another O", "saddles_on_the_way": 2, "H_moves_Å": [1.77], "film's_change": {"furthest_move": "Zn by 0.81 Å", "move_over_0.5_Å": "2 Zn and 5 O", "bonds_broken": "2 Sn–O and 4 Zn–O", "bonds_made": "1 Sn–O and 6 Zn–O"}, "saddle": {"its_unstable_mode_moves_most": "H", "hydrogen": [{"nearest_O_Å": 1.212, "next_O_Å": 1.27, "between_those_O_Å": 2.46, "nearest_O's_metals": "Sn at 2.08 Å (6 O), Sn at 2.16 Å (5 O), Zn at 2.32 Å (5 O)", "Bader_charge_e": 0.63}], "atoms_within_3.5_Å_of_the_moving_H_xyz": "H 0.00 0.00 0.00; O 1.15 0.38 0.03; O -1.08 -0.60 -0.29; Zn -1.73 0.79 -1.64; O 0.23 -1.79 1.90; Sn 2.09 -0.78 -1.42; O 0.63 -2.25 -1.30; Sn -0.58 -2.63 0.30; O -1.61 0.46 2.14; Zn 2.06 -0.82 1.79; Sn -2.85 -0.59 0.79; O -0.46 2.02 -2.30; Sn 2.24 2.11 0.74; O -1.09 3.07 0.45; O -3.11 1.29 -0.08; O 2.78 -1.94 0.23", "imaginary_wavenumber_cm⁻¹": 1004}, "end": {"hydrogen_is": "a hydroxyl", "hydrogen": [{"nearest_O_Å": 0.991, "next_O_Å": 1.84, "between_those_O_Å": 2.75, "nearest_O's_metals": "Sn at 2.09 Å (6 O), Zn at 2.19 Å (5 O), Sn at 2.26 Å (6 O)", "Bader_charge_e": 0.63}]}, "end_over_the_start_eV": {"r²SCAN": 0.4, "HSE06": 0.46, "DD-PBE0": 0.46, "HISS": 0.54, "HSE06, relaxed": 0.45}, "barrier_eV": {"r²SCAN": 0.68, "HSE06": 0.77, "DD-PBE0": 0.79, "HISS": 0.92, "HSE06, relaxed": 0.76}, "barrier's_range_across_methods": {"eV": 0.24, "percent_of_their_mean": 31}, "zero-point_change_eV": -0.14, "rates": {"100 °C": {"prefactor_THz": 380.0, "log10_of_the_rate_per_second": {"r²SCAN": 5.4, "HSE06": 4.2, "DD-PBE0": 4.0, "HISS": 2.1, "HSE06, relaxed": 4.4}, "range_in_decades": 3.3, "H's_rate_over_D's": 3.8}, "250 °C": {"prefactor_THz": 110.0, "log10_of_the_rate_per_second": {"r²SCAN": 7.5, "HSE06": 6.6, "DD-PBE0": 6.5, "HISS": 5.2, "HSE06, relaxed": 6.8}, "range_in_decades": 2.4, "H's_rate_over_D's": 2.6}, "400 °C": {"prefactor_THz": 60.0, "log10_of_the_rate_per_second": {"r²SCAN": 8.7, "HSE06": 8.0, "DD-PBE0": 7.9, "HISS": 6.9, "HSE06, relaxed": 8.1}, "range_in_decades": 1.8, "H's_rate_over_D's": 2.2}}}, {"hop": "the proton moves to another O", "saddles_on_the_way": 3, "H_moves_Å": [2.88], "film's_change": {"furthest_move": "Zn by 1.08 Å", "move_over_0.5_Å": "3 Zn and 2 O", "bonds_broken": "1 Sn–O and 6 Zn–O", "bonds_made": "1 Sn–O and 7 Zn–O"}, "saddle": {"its_unstable_mode_moves_most": "H", "hydrogen": [{"nearest_O_Å": 1.24, "next_O_Å": 1.24, "between_those_O_Å": 2.48, "nearest_O's_metals": "Sn at 2.06 Å (6 O), Sn at 2.09 Å (5 O)", "Bader_charge_e": 0.63}], "atoms_within_3.5_Å_of_the_moving_H_xyz": "H 0.00 0.00 0.00; O 0.57 0.81 -0.75; O -0.51 -0.92 0.66; Sn -1.33 -2.12 -0.68; Sn 1.49 -0.31 -2.22; O 2.21 -1.50 -0.60; Zn 2.38 -0.48 1.25; O -0.02 -1.71 -2.18; O -2.39 0.87 1.14; Sn -1.15 -0.23 2.54; O 0.93 -0.40 2.65; O -2.37 -0.57 -1.47; Sn 1.55 2.52 -0.08; O 2.69 1.41 1.07", "imaginary_wavenumber_cm⁻¹": 999}, "end": {"hydrogen_is": "a hydroxyl", "hydrogen": [{"nearest_O_Å": 1.002, "next_O_Å": 1.77, "between_those_O_Å": 2.77, "nearest_O's_metals": "Sn at 2.00 Å (6 O), Sn at 2.16 Å (6 O)", "Bader_charge_e": 0.63}]}, "end_over_the_start_eV": {"r²SCAN": 0.59, "HSE06": 0.72, "DD-PBE0": 0.73, "HISS": 0.83, "HSE06, relaxed": 0.72}, "barrier_eV": {"r²SCAN": 0.76, "HSE06": 0.93, "DD-PBE0": 0.95, "HISS": 1.11, "HSE06, relaxed": 0.93}, "barrier's_range_across_methods": {"eV": 0.35, "percent_of_their_mean": 38}, "zero-point_change_eV": -0.16, "other_saddles_that_slow_it": [{"over_r²SCAN's_highest_eV": {"r²SCAN": -0.17, "HSE06": -0.22, "DD-PBE0": -0.23, "HISS": -0.31}, "imaginary_wavenumber_cm⁻¹": 65, "zero-point_change_eV": -0.04, "prefactor_THz": {"100 °C": 62.0, "250 °C": 59.0, "400 °C": 60.0}}], "rates": {"100 °C": {"prefactor_THz": 1800.0, "log10_of_the_rate_per_second": {"r²SCAN": 4.9, "HSE06": 2.6, "DD-PBE0": 2.4, "HISS": 0.2, "HSE06, relaxed": 2.7}, "range_in_decades": 4.7, "H's_rate_over_D's": 2.5}, "250 °C": {"prefactor_THz": 650.0, "log10_of_the_rate_per_second": {"r²SCAN": 7.4, "HSE06": 5.8, "DD-PBE0": 5.6, "HISS": 4.1, "HSE06, relaxed": 5.9}, "range_in_decades": 3.3, "H's_rate_over_D's": 2.0}, "400 °C": {"prefactor_THz": 380.0, "log10_of_the_rate_per_second": {"r²SCAN": 8.8, "HSE06": 7.5, "DD-PBE0": 7.4, "HISS": 6.2, "HSE06, relaxed": 7.6}, "range_in_decades": 2.5, "H's_rate_over_D's": 1.7}}, "notes": ["Its rates, and H's over D's (in r²SCAN), count the other saddle given too, while the barrier and the prefactor beside them are those of r²SCAN's highest alone. A height over it is from single points at both saddles, as the search left them, with spin tested only at a narrow gap. Relaxed HSE06 takes HSE06's."]}, {"hop": "the proton moves to another O", "saddles_on_the_way": 3, "at_the_highest": "a rearrangement on the way", "H_moves_Å": [3.13], "film's_change": {"furthest_move": "Zn by 0.81 Å", "move_over_0.5_Å": "2 Zn and 2 O", "bonds_broken": "3 Zn–O", "bonds_made": "2 Zn–O"}, "saddle": {"its_unstable_mode_moves_most": "H", "hydrogen": [{"nearest_O_Å": 0.982, "next_O_Å": 1.8, "between_those_O_Å": 2.65, "nearest_O's_metals": "Zn at 1.91 Å (4 O), Zn at 2.20 Å (5 O), Sn at 2.21 Å (6 O)", "Bader_charge_e": 0.57}], "atoms_within_3.5_Å_of_the_moving_H_xyz": "H 0.00 0.00 0.00; O 0.69 -0.31 0.63; O -1.51 0.97 -0.09; Zn -0.58 0.79 -1.84; Zn -0.55 -1.55 1.37; Zn 0.18 1.71 1.32; O 1.37 0.52 -2.01; Sn 2.54 0.50 -0.27; O 1.74 2.28 0.16; O -1.30 -1.24 -2.35; O -1.55 -2.54 -0.06; O -0.04 1.13 3.14; O -2.03 -0.72 2.66; O 3.12 -1.39 -0.31; Sn -0.42 -3.02 -1.67; O -0.55 3.07 -1.54", "imaginary_wavenumber_cm⁻¹": 93}, "end": {"hydrogen_is": "a hydroxyl", "hydrogen": [{"nearest_O_Å": 0.983, "next_O_Å": 1.79, "between_those_O_Å": 2.72, "nearest_O's_metals": "Zn at 2.06 Å (5 O), Sn at 2.15 Å (6 O), Zn at 2.43 Å (5 O)", "Bader_charge_e": 0.58}]}, "end_over_the_start_eV": {"r²SCAN": 0.42, "HSE06": 0.44, "DD-PBE0": 0.45, "HISS": 0.47, "HSE06, relaxed": 0.44}, "barrier_eV": {"r²SCAN": 0.81, "HSE06": 0.79, "DD-PBE0": 0.79, "HISS": 0.79, "HSE06, relaxed": 0.79}, "barrier's_range_across_methods": {"eV": 0.02, "percent_of_their_mean": 2}, "zero-point_change_eV": 0.0, "rates": {"100 °C": {"prefactor_THz": 4.6, "log10_of_the_rate_per_second": {"r²SCAN": 1.8, "HSE06": 2.0, "DD-PBE0": 1.9, "HISS": 1.9, "HSE06, relaxed": 1.9}, "range_in_decades": 0.2, "H's_rate_over_D's": 1.0}, "250 °C": {"prefactor_THz": 5.1, "log10_of_the_rate_per_second": {"r²SCAN": 4.9, "HSE06": 5.1, "DD-PBE0": 5.1, "HISS": 5.1, "HSE06, relaxed": 5.1}, "range_in_decades": 0.1, "H's_rate_over_D's": 1.0}, "400 °C": {"prefactor_THz": 5.4, "log10_of_the_rate_per_second": {"r²SCAN": 6.7, "HSE06": 6.8, "DD-PBE0": 6.8, "HISS": 6.8, "HSE06, relaxed": 6.8}, "range_in_decades": 0.1, "H's_rate_over_D's": 1.0}}}, {"hop": "the proton moves to another O", "saddles_on_the_way": 1, "H_moves_Å": [1.86], "film's_change": {"furthest_move": "Zn by 0.96 Å", "move_over_0.5_Å": "2 Zn and 1 Sn", "bonds_broken": "1 Sn–O and 3 Zn–O", "bonds_made": "1 Sn–O and 2 Zn–O"}, "saddle": {"its_unstable_mode_moves_most": "H", "hydrogen": [{"nearest_O_Å": 1.185, "next_O_Å": 1.29, "between_those_O_Å": 2.4, "nearest_O's_metals": "Sn at 2.08 Å (6 O), Sn at 2.09 Å (6 O), Zn at 2.18 Å (5 O)", "Bader_charge_e": 0.61}], "atoms_within_3.5_Å_of_the_moving_H_xyz": "H 0.00 0.00 0.00; O -0.54 0.71 0.79; O 0.22 -0.43 -1.19; Zn -0.55 1.45 -1.26; Zn -1.15 -1.74 -1.11; O 1.87 -1.85 0.52; O -2.63 -0.97 0.37; Sn -1.96 -0.06 2.08; Sn 0.28 2.18 2.02; O 1.49 0.55 2.57; Sn 2.81 -0.15 1.15; Sn 1.89 0.19 -2.43; O 2.99 0.65 -0.65; O 1.18 2.04 -2.13; O 1.15 2.98 0.40; O -2.20 0.69 -2.35; O -1.21 -1.87 2.51", "imaginary_wavenumber_cm⁻¹": 1011}, "end": {"hydrogen_is": "a hydroxyl", "hydrogen": [{"nearest_O_Å": 0.974, "next_O_Å": 2.4, "between_those_O_Å": 2.73, "nearest_O's_metals": "Zn at 2.08 Å (5 O), Sn at 2.15 Å (6 O), Sn at 2.26 Å (6 O)", "Bader_charge_e": 0.6}]}, "end_over_the_start_eV": {"r²SCAN": 0.67, "HSE06": 0.66, "DD-PBE0": 0.66, "HISS": 0.62}, "barrier_eV": {"r²SCAN": 1.0, "HSE06": 1.03, "DD-PBE0": 1.05, "HISS": 1.13, "HSE06, relaxed": 1.03}, "barrier's_range_across_methods": {"eV": 0.13, "percent_of_their_mean": 13}, "zero-point_change_eV": -0.13, "rates": {"100 °C": {"prefactor_THz": 920.0, "log10_of_the_rate_per_second": {"r²SCAN": 1.5, "HSE06": 1.0, "DD-PBE0": 0.8, "HISS": -0.3, "HSE06, relaxed": 1.0}, "range_in_decades": 1.8, "H's_rate_over_D's": 4.7}, "250 °C": {"prefactor_THz": 260.0, "log10_of_the_rate_per_second": {"r²SCAN": 4.8, "HSE06": 4.5, "DD-PBE0": 4.3, "HISS": 3.5, "HSE06, relaxed": 4.5}, "range_in_decades": 1.3, "H's_rate_over_D's": 2.8}, "400 °C": {"prefactor_THz": 140.0, "log10_of_the_rate_per_second": {"r²SCAN": 6.7, "HSE06": 6.4, "DD-PBE0": 6.3, "HISS": 5.7, "HSE06, relaxed": 6.4}, "range_in_decades": 1.0, "H's_rate_over_D's": 2.2}}, "notes": ["At the end, relaxing in HSE06 led to another structure, with a move of 0.7 Å, so that has no value."]}, {"hop": "the proton moves to another O", "saddles_on_the_way": 3, "H_moves_Å": [3.88], "film's_change": {"furthest_move": "Zn by 1.34 Å", "move_over_0.5_Å": "3 Zn", "bonds_broken": "4 Zn–O", "bonds_made": "3 Zn–O"}, "saddle": {"its_unstable_mode_moves_most": "H", "hydrogen": [{"nearest_O_Å": 1.188, "next_O_Å": 1.28, "between_those_O_Å": 2.39, "nearest_O's_metals": "Zn at 2.03 Å (5 O), Zn at 2.04 Å (4 O), Sn at 2.27 Å (6 O), Zn at 2.31 Å (5 O)", "Bader_charge_e": 0.58}], "atoms_within_3.5_Å_of_the_moving_H_xyz": "H 0.00 0.00 0.00; O 0.39 0.53 -0.99; O -0.07 -0.11 1.27; Zn -1.59 0.97 -0.93; Sn 1.83 0.74 0.77; O 2.39 -1.16 0.55; O 0.54 -2.30 -1.39; Zn -0.77 1.72 1.99; Zn -1.34 -1.27 2.05; Zn 0.74 -0.67 -2.60; O -2.17 -1.07 -1.52; O 0.94 2.49 1.07; O -2.52 1.17 0.79; Sn -1.27 -2.85 -0.83; O 3.05 1.26 -0.74; Zn 1.76 2.07 -2.04; O -2.41 -2.35 0.75", "imaginary_wavenumber_cm⁻¹": 1007}, "end": {"hydrogen_is": "a hydroxyl", "hydrogen": [{"nearest_O_Å": 0.995, "next_O_Å": 1.73, "between_those_O_Å": 2.71, "nearest_O's_metals": "Zn at 2.00 Å (5 O), Zn at 2.11 Å (5 O), Sn at 2.17 Å (6 O)", "Bader_charge_e": 0.62}]}, "end_over_the_start_eV": {"r²SCAN": 0.28, "HSE06": 0.29, "DD-PBE0": 0.29, "HISS": 0.3, "HSE06, relaxed": 0.27}, "barrier_eV": {"r²SCAN": 1.29, "HSE06": 1.29, "DD-PBE0": 1.3, "HISS": 1.36, "HSE06, relaxed": 1.28}, "barrier's_range_across_methods": {"eV": 0.07, "percent_of_their_mean": 6}, "zero-point_change_eV": -0.12, "rates": {"100 °C": {"prefactor_THz": 400.0, "log10_of_the_rate_per_second": {"r²SCAN": -2.8, "HSE06": -2.8, "DD-PBE0": -3.0, "HISS": -3.7, "HSE06, relaxed": -2.7}, "range_in_decades": 1.0, "H's_rate_over_D's": 4.6}, "250 °C": {"prefactor_THz": 120.0, "log10_of_the_rate_per_second": {"r²SCAN": 1.7, "HSE06": 1.7, "DD-PBE0": 1.5, "HISS": 1.0, "HSE06, relaxed": 1.7}, "range_in_decades": 0.7, "H's_rate_over_D's": 2.8}, "400 °C": {"prefactor_THz": 69.0, "log10_of_the_rate_per_second": {"r²SCAN": 4.2, "HSE06": 4.2, "DD-PBE0": 4.1, "HISS": 3.7, "HSE06, relaxed": 4.2}, "range_in_decades": 0.6, "H's_rate_over_D's": 2.2}}}, {"hop": "the proton moves to another O", "saddles_on_the_way": 3, "H_moves_Å": [2.69], "film's_change": {"furthest_move": "Zn by 0.89 Å", "move_over_0.5_Å": "2 Zn", "bonds_broken": "2 Zn–O", "bonds_made": "2 Zn–O"}, "saddle": {"its_unstable_mode_moves_most": "H", "hydrogen": [{"nearest_O_Å": 1.089, "next_O_Å": 1.43, "between_those_O_Å": 2.39, "nearest_O's_metals": "Sn at 2.08 Å (6 O), Sn at 2.10 Å (6 O), Sn at 2.26 Å (6 O)", "Bader_charge_e": 0.61}], "atoms_within_3.5_Å_of_the_moving_H_xyz": "H 0.00 0.00 0.00; O 1.07 -0.15 -0.17; O -0.96 0.93 0.50; Sn 0.86 1.94 -0.15; Sn 1.50 -1.41 1.43; O -0.37 -1.17 -2.20; Zn -2.28 -0.13 1.32; O -0.24 1.86 -1.93; Sn 1.65 -1.38 -1.98; O 0.68 -0.23 2.84; O -0.03 -2.77 1.45; O 1.75 -2.60 -0.37; Sn -2.16 -1.75 -1.59; Zn -2.18 1.85 -1.50; O 1.85 2.25 1.69; Zn -0.09 0.48 -3.42", "imaginary_wavenumber_cm⁻¹": 471}, "end": {"hydrogen_is": "a hydroxyl", "hydrogen": [{"nearest_O_Å": 1.017, "next_O_Å": 1.61, "between_those_O_Å": 2.48, "nearest_O's_metals": "Sn at 2.09 Å (6 O), Sn at 2.09 Å (6 O), Sn at 2.31 Å (6 O)", "Bader_charge_e": 0.62}]}, "end_over_the_start_eV": {"r²SCAN": 1.32, "HSE06": 1.32, "DD-PBE0": 1.33, "HISS": 1.4, "HSE06, relaxed": 1.32}, "barrier_eV": {"r²SCAN": 1.54, "HSE06": 1.54, "DD-PBE0": 1.55, "HISS": 1.61, "HSE06, relaxed": 1.53}, "barrier's_range_across_methods": {"eV": 0.08, "percent_of_their_mean": 5}, "zero-point_change_eV": -0.08, "rates": {"100 °C": {"prefactor_THz": 190.0, "log10_of_the_rate_per_second": {"r²SCAN": -6.5, "HSE06": -6.5, "DD-PBE0": -6.6, "HISS": -7.5, "HSE06, relaxed": -6.4}, "range_in_decades": 1.1, "H's_rate_over_D's": 2.3}, "250 °C": {"prefactor_THz": 100.0, "log10_of_the_rate_per_second": {"r²SCAN": -0.8, "HSE06": -0.8, "DD-PBE0": -0.9, "HISS": -1.5, "HSE06, relaxed": -0.8}, "range_in_decades": 0.8, "H's_rate_over_D's": 1.8}, "400 °C": {"prefactor_THz": 73.0, "log10_of_the_rate_per_second": {"r²SCAN": 2.4, "HSE06": 2.3, "DD-PBE0": 2.3, "HISS": 1.8, "HSE06, relaxed": 2.4}, "range_in_decades": 0.6, "H's_rate_over_D's": 1.6}}}]}, {"charge": "−1", "start": {"hydrogen_is": "H on metal", "hydrogen": [{"nearest_O_Å": 2.583, "its_metals": "Zn at 1.63 Å (3 O), Zn at 1.78 Å (3 O)", "Bader_charge_e": -0.4}]}, "search": "22 relaxations at neighbouring places, 15 NEBs and 14 saddles", "ionising": "It can give electrons to the conduction band, as it becomes a hydroxyl. In r²SCAN the lowest such way found has its top 0.54 eV over the start. That is only an upper bound, and has no rate, since the band lies well over its true edge at this k-point.", "hops": [{"hop": "H moves among the metals", "saddles_on_the_way": 2, "at_the_highest": "a rearrangement on the way", "H_moves_Å": [1.79], "film's_change": {"furthest_move": "O by 1.36 Å", "move_over_0.5_Å": "2 O and 1 Zn", "bonds_broken": "1 Sn–O and 1 Zn–O", "bonds_made": "2 Zn–O"}, "saddle": {"its_unstable_mode_moves_most": "O", "hydrogen": [{"nearest_O_Å": 2.422, "its_metals": "Zn at 1.72 Å (3 O), Sn at 1.93 Å (5 O)", "Bader_charge_e": -0.44}], "moving_O's_metals": "Zn at 1.89 Å (4 O), Sn at 2.00 Å (6 O)", "atoms_within_3.5_Å_of_the_moving_O_xyz": "O 0.00 0.00 0.00; Zn 0.14 1.20 1.45; Sn -1.59 0.65 -1.03; Zn 1.35 -0.14 -2.32; O -0.66 -0.10 -2.73; O 2.10 0.67 1.89; O -2.29 1.68 0.66; O -0.87 2.53 -1.38; O -2.68 -1.03 -1.02; Zn -0.48 -2.50 1.68; Zn 2.14 -1.43 1.82; O 1.27 -3.04 0.74; O 3.26 -1.00 0.04; O 2.62 1.25 -1.86", "imaginary_wavenumber_cm⁻¹": 59}, "end": {"hydrogen_is": "H on metal", "hydrogen": [{"nearest_O_Å": 2.408, "its_metals": "Zn at 1.82 Å (4 O), Sn at 1.82 Å (5 O)", "Bader_charge_e": -0.43}]}, "end_over_the_start_eV": {"r²SCAN": 0.13, "HSE06": 0.12, "DD-PBE0": 0.12, "HISS": 0.16, "HSE06, relaxed": 0.11}, "barrier_eV": {"r²SCAN": 0.35, "HSE06": 0.36, "DD-PBE0": 0.36, "HISS": 0.4, "HSE06, relaxed": 0.35}, "barrier's_range_across_methods": {"eV": 0.06, "percent_of_their_mean": 16}, "zero-point_change_eV": -0.02, "other_saddles_that_slow_it": [{"over_r²SCAN's_highest_eV": {"r²SCAN": -0.01, "HSE06": 0.02, "DD-PBE0": 0.02, "HISS": 0.03}, "imaginary_wavenumber_cm⁻¹": 183, "zero-point_change_eV": -0.04, "prefactor_THz": {"100 °C": 23.0, "250 °C": 20.0, "400 °C": 18.0}}], "rates": {"100 °C": {"prefactor_THz": 6.2, "log10_of_the_rate_per_second": {"r²SCAN": 8.0, "HSE06": 7.8, "DD-PBE0": 7.8, "HISS": 7.1, "HSE06, relaxed": 7.9}, "range_in_decades": 0.9, "H's_rate_over_D's": 1.1}, "250 °C": {"prefactor_THz": 5.6, "log10_of_the_rate_per_second": {"r²SCAN": 9.3, "HSE06": 9.2, "DD-PBE0": 9.1, "HISS": 8.7, "HSE06, relaxed": 9.2}, "range_in_decades": 0.6, "H's_rate_over_D's": 1.1}, "400 °C": {"prefactor_THz": 5.3, "log10_of_the_rate_per_second": {"r²SCAN": 10.0, "HSE06": 9.9, "DD-PBE0": 9.9, "HISS": 9.5, "HSE06, relaxed": 10.0}, "range_in_decades": 0.5, "H's_rate_over_D's": 1.1}}, "notes": ["Its rates, and H's over D's (in r²SCAN), count the other saddle given too, while the barrier and the prefactor beside them are those of r²SCAN's highest alone. A height over it is from single points at both saddles, as the search left them, with spin tested only at a narrow gap. Relaxed HSE06 takes HSE06's."]}]}], "note_on_the_runs": "A run of rough relaxations has up to four, with the time of all and the steps of the longest.", "run_times": ["rough r²SCAN relaxations of a search, in our DFT code, 11 runs (156 atoms): 126 to 2,929 s each on 4 vCPUs (AMD EPYC, Intel Xeon).", "rough r²SCAN bands, with their saddles and descents, in our DFT code, 53 runs (156 atoms): 171 to 6,839 s each on 4 vCPUs (AMD EPYC, Intel Xeon).", "r²SCAN saddle search and single point, in our DFT code, 10 runs (156 atoms): 247 to 620 s each on 8 vCPUs (AMD EPYC, Intel Xeon).", "a rough r²SCAN saddle and its descents, in our DFT code, 7 runs (156 atoms): 275 to 1,046 s each on 4 vCPUs (AMD EPYC 9755, Intel Xeon).", "single points in HSE06, DD-PBE0, HISS, with the search for lower states, in our DFT code, 14 runs (156 atoms): 35 to 52 s each on one H100.", "HSE06 saddle search and single point, in our DFT code, 7 runs (156 atoms): 26 to 31 s each on one H100.", "r²SCAN relaxation and single point, in our DFT code, 7 runs (156 atoms): 231 to 317 s each on 8 vCPUs (AMD EPYC, AMD EPYC 9755, Intel Xeon).", "HSE06 relaxation and single point, in our DFT code, 7 runs (156 atoms): 21 to 26 s each on one H100.", "the whole cell's rough r²SCAN force constants, by finite differences, in our DFT code, 13 runs (156 atoms): 142 to 170 s each on one H100.", "single points in r²SCAN, HSE06, DD-PBE0, HISS, with the search for lower states, in our DFT code, 8 runs (156 atoms): 39 to 57 s each on one H100."]}